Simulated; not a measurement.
{"formula": "VRh3Zn2", "space_group": "P4/mmm", "property": "orbital make-up of the electronic states", "method": {"name": "r²SCAN, with Löwdin's projections of the states", "program": "our DFT code", "known_error": "In our tests on 61 crystals, our DFT code and VASP agreed within 0.05 eV on a centre and 1 point on a share nine times in ten, but another choice of orbitals often changes a share by 10 to 60% of itself, and typically moves a centre by 0.1 eV, or by 0.3 for an early metal's d and 0.7 for a metal's p."}, "notes": ["Our DFT code projects the states on free atoms' orbitals, made orthogonal by Löwdin's method, and our own script averages over energy, so counts and shares are approximate.", "A shell's centre is the mean energy of the middle 80% of its filled states, over all its element's atoms, and its marks are the means around their 10% and 90% points. Its count includes its share of the bonds, so a formally empty shell has one too.", "In our tests against measurement (in arXiv:1505.05245 and arXiv:2007.11150), r²SCAN put the d states of Zn and Cd 1.6 to 3.2 eV too high.", "Energies are from the Fermi level, and states are counted down to −12 eV, or −17 for V 3d and Zn 3d. A shell may have gaps between its marks, so its centre is a mean and needn't be a level. Weight in a distant band can pull a mark far out, and the centre too.", "Densities of states are of both spins, and are converged to about 5%, except beside narrow peaks and in dips. Those at the Fermi level are averaged over about 0.1 eV, so beside a steep edge they take in its tail.", "The rest of the states lies in shells that aren't named, such as most elements' outer s, or in no orbital, as between the atoms. Most metals' empty p shells aren't projected on, so their neighbours' counts and shares take in part of that weight.", "The remaining notes are on the crystal's structure and ground state.", "r²SCAN can give a metal moments that are too large, or that the real one lacks, and can choose the wrong order."], "caution": "The crystal's structure or ground state is in some doubt; see the notes after the results.", "structure": {"cell": {"a": 3.016, "c": 8.851}, "sites": [["V", "1a", 0, 0, 0], ["Rh", "1d", 0.5, 0.5, 0.5], ["Rh", "2h", 0.5, 0.5, 0.162], ["Zn", "2g", 0, 0, 0.3375]], "relaxed_in": "r²SCAN", "starting_structure": "a calculated one from the Alexandria database"}, "values": {"filled_shells": {"V 3d": {"electrons_per_atom": 3.7, "centre_eV": -2.74, "lower_mark_eV": -4.8, "upper_mark_eV": -0.3}, "Rh 4d": {"electrons_per_atom": 8.5, "centre_eV": -2.78, "lower_mark_eV": -5.1, "upper_mark_eV": -0.9}, "Zn 3d": {"electrons_per_atom": 10.0, "centre_eV": -7.07, "lower_mark_eV": -7.4, "upper_mark_eV": -6.1}}, "states_at_the_fermi_level_per_eV_per_atom": 0.42, "mean_states_per_eV_per_atom_in_ranges_from_the_fermi_level": {"−1.5 to 0 eV": 0.81, "−0.3 to 0 eV": 0.59, "0 to 0.3 eV": 0.45, "0 to 1.5 eV": 0.83}, "shares_at_the_fermi_level_percent": {"Rh 4d": 48, "V 3d": 36, "Zn 3d": 1, "the rest": 15}, "states_at_the_fermi_level_per_eV_per_atom_of_its_element": {"V 3d": 0.91, "Rh 4d": 0.41, "Zn 3d": 0.011}}, "ground_state": {"method": "r²SCAN", "program": "our DFT code", "energy_above_hull_meV_per_atom": 38, "magnetic_order": "antiferromagnetic", "kind_of_order_is_decided_in_this_method": false}, "notes_on_the_results": {"notes": ["Within 1.5 eV of the Fermi level the density of states, per eV and atom and averaged over about 0.1 eV, is highest (1.28) at −1.45 eV. Within 1.5 eV of the Fermi level it is lowest (0.41) at +0.10 eV.", "The remaining notes are on the crystal's structure and ground state.", "The crystal lies 38 meV per atom above another structure of this formula, one built by analogy with a form of Rh₃Zn₂Si, in space group Cmmm.", "The magnetic order is undecided, since the lowest states are too close to rank with confidence.", "In its magnetic order, a distortion strains the crystal by up to 2.8%, which is averaged out in the structure that is given."]}, "run_times": {"this_property": ["Our DFT code, r²SCAN single point with density of states (12 atoms, 288 k-points, 1,936-point k-mesh for the density of states, spin-polarised): 48 s on 16 vCPUs (AMD EPYC)."]}}